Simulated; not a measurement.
{"formula": "V2Ru3In", "space_group": "P4/mmm", "property": "orbital make-up of the electronic states", "method": {"name": "r²SCAN, with Löwdin's projections of the states", "program": "our DFT code", "known_error": "In our tests on 61 crystals, our DFT code and VASP agreed within 0.05 eV on a centre and 1 point on a share nine times in ten, but another choice of orbitals often changes a share by 10 to 60% of itself, and typically moves a centre by 0.1 eV, or by 0.3 for an early metal's d and 0.7 for a metal's p."}, "notes": ["Our DFT code projects the states on free atoms' orbitals, made orthogonal by Löwdin's method, and our own script averages over energy, so counts and shares are approximate.", "A shell's centre is the mean energy of the middle 80% of its filled states, over all its element's atoms, and its marks are the means around their 10% and 90% points. Its count includes its share of the bonds, so a formally empty shell has one too.", "Energies are from the Fermi level, and states are counted down to −12 eV, or −17 for V 3d, In 5s and In 5p. A shell may have gaps between its marks, so its centre is a mean and needn't be a level. Weight in a distant band can pull a mark far out, and the centre too.", "Densities of states are of both spins, and are converged to about 5%, except beside narrow peaks and in dips. Those at the Fermi level are averaged over about 0.1 eV, so beside a steep edge they take in its tail.", "The rest of the states lies in shells that aren't named, such as most elements' outer s, or in no orbital, as between the atoms. Most metals' empty p shells aren't projected on, so their neighbours' counts and shares take in part of that weight.", "These states are calculated without spin–orbit coupling, which would split In 5p."], "caution": "The crystal's structure or ground state is in some doubt; see the notes after the results.", "values": {"filled_shells": {"V 3d": {"electrons_per_atom": 3.7, "centre_eV": -3.02, "lower_mark_eV": -5.0, "upper_mark_eV": -0.7}, "Ru 4d": {"electrons_per_atom": 7.4, "centre_eV": -3.26, "lower_mark_eV": -5.1, "upper_mark_eV": -1.4}, "In 5s": {"electrons_per_atom": 1.0, "centre_eV": -7.11, "lower_mark_eV": -9.7, "upper_mark_eV": -3.2}, "In 5p": {"electrons_per_atom": 2.2, "centre_eV": -4.15, "lower_mark_eV": -8.0, "upper_mark_eV": -1.3}}, "states_at_the_fermi_level_per_eV_per_atom": 0.76, "mean_states_per_eV_per_atom_in_ranges_from_the_fermi_level": {"−1.5 to 0 eV": 0.51, "−0.3 to 0 eV": 0.56, "0 to 0.3 eV": 1.09, "0 to 1.5 eV": 1.5}, "shares_at_the_fermi_level_percent": {"V 3d": 56, "Ru 4d": 36, "In 5p": 4, "the rest": 4}, "states_at_the_fermi_level_per_eV_per_atom_of_its_element": {"V 3d": 1.28, "Ru 4d": 0.55, "In 5s": 0.018, "In 5p": 0.18}}, "structure": {"cell": {"a": 3.012, "c": 9.566}, "sites": [["V", "2g", 0, 0, 0.1598], ["Ru", "1c", 0.5, 0.5, 0], ["Ru", "2h", 0.5, 0.5, 0.2994], ["In", "1b", 0, 0, 0.5]], "relaxed_in": "r²SCAN", "starting_structure": "a calculated one from the Alexandria database"}, "ground_state": {"method": "r²SCAN", "program": "our DFT code", "energy_above_hull_meV_per_atom": 0, "magnetic_order": "ferromagnetic", "kind_of_order_is_decided_in_this_method": false}, "notes_on_the_results": {"notes": ["Within 1.5 eV of the Fermi level the density of states, per eV and atom and averaged over about 0.1 eV, is highest (1.86) at +0.50 eV. Within 1.5 eV of the Fermi level it is lowest (0.17) at −0.50 eV.", "The remaining notes are on the crystal's structure and ground state.", "The magnetic order is undecided, since the lowest states are too close to rank with confidence. DFT often gives a metal weak moments that the real one lacks, so this one's may not be real."]}, "run_times": {"this_property": ["Our DFT code, r²SCAN single point with density of states (6 atoms, 576 k-points, 3,388-point k-mesh for the density of states, spin-polarised): 29 s on 16 vCPUs (AMD EPYC)."]}}